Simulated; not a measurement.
{"formula": "AgBi2Se3Cl", "space_group": "P2_1/m", "property": "point defect", "of": {"defect": "Ag vacancy"}, "method": {"name": "HSE06 supercell at one k-point, with the atoms held where r²SCAN+rVV10 left them after a search in PBEsol, and corrected for its size", "program": "VASP 6.6.1, with our DFT code for the band gap and the permittivities, and pydefect 0.10.1 for the correction"}, "notes": ["Charges from +1 to −1 were calculated, in a supercell of 56 atoms whose images lie 11.5 Å apart. There, at one mean-value k-point, away from Γ, VASP relaxed eight defect structures with PBEsol, and then, with r²SCAN+rVV10, the best at each charge that the defect held. A relaxation stops, often at its first step in the second functional, once it is predicted to gain under 4 meV more in the first or 8 meV in the second, and that gain is counted. One that runs out of steps may have up to 50 meV left. The size correction (after Kumagai and Oba) uses a static permittivity of 21 to 115 by axis.", "The remaining notes are on the crystal's structure and ground state.", "r²SCAN+rVV10 puts Cu's and Ag's filled d levels too high, so such a compound's gap is typically 0.6 to 1.1 eV too narrow, and can close.", "With spin–orbit coupling a gap in r²SCAN+rVV10 is usually too narrow, so it needn't be nearer the real one than the gap without."], "values": {"host_band_gap_eV": 1.1, "stable_charges": [1, -1], "transition_levels": [{"charges": "+1/-1", "above_valence_band_eV": 0.16, "below_conduction_band_eV": 0.94}]}, "structure": {"cell": {"a": 8.025, "b": 4.105, "c": 11.145, "beta": 104.13}, "sites": [["Ag", "2e", 0.0488, 0.25, 0.4136], ["Bi", "2e", 0.1912, 0.25, 0.9329], ["Bi", "2e", 0.5334, 0.25, 0.3425], ["Se", "2e", 0.0458, 0.25, 0.151], ["Se", "2e", 0.2024, 0.25, 0.6649], ["Se", "2e", 0.69, 0.25, 0.5884], ["Cl", "2e", 0.5948, 0.25, 0.9021]], "relaxed_in": "r²SCAN+rVV10", "starting_structure": "a measured one from the Crystallography Open Database"}, "ground_state": {"method": "r²SCAN+rVV10", "program": "our DFT code", "energy_above_hull_meV_per_atom": 0, "magnetic_order": "none"}, "notes_on_the_results": {"notes": ["VASP then ran HSE06 on two of the defect's structures and on the perfect cell, with the atoms held. Those are the states that were stable in r²SCAN or might become so, and the hybrid hasn't tested any other charge. The valence-band top is the perfect cell's highest level, moved by r²SCAN's step from its k-point to the true top, and the gap of 1.1 eV is HSE06's by our DFT code. These values leave out spin–orbit coupling, which narrows the ground state's gap by 0.23 eV.", "As the Fermi level rises through the gap, the defect's charge goes from +1 to −1. (+1/−1) lies 0.16 eV above the valence-band top and 0.94 eV below the conduction-band bottom. It takes more than one electron at once (negative U), and there the charge 0 lies 0.16 eV higher by a hydrogen-like estimate.", "Counting from the valence-band top, the study from r²SCAN+rVV10's energies, in the same gap, has (+1/−1) at 0.09 eV.", "At a charge of −1, its 6 nearest Se (at first 2.77 to 2.94 Å away) move by under 0.05 Å on average, and its 2 nearest Ag (at first 3.05 Å away) move about 0.05 Å inwards. At a charge of +1, its 6 nearest Se (at first 2.77 to 2.94 Å away) move by up to 0.1 Å outwards and 0.7 Å inwards, and its 2 nearest Ag (at first 3.05 Å away) move about 0.1 Å outwards, and two Se have formed a bond of 2.42 Å."], "on_the_method": {"known_error": "This sort of defect wasn't checked systematically, but donors' levels deeper than 0.1 eV were 0.3 eV from measured ones on average, and anion vacancies' 0.5 eV."}}, "run_times": {"this_property": ["Our DFT code, r²SCAN single point (14 atoms, 30 k-points): 15 s on 4 vCPUs (AMD EPYC).", "Our DFT code, r²SCAN single point (14 atoms, 120 k-points): 10 s on 16 vCPUs (AMD EPYC).", "Our DFT code, r²SCAN single point with band energies, 2 runs (14 atoms, 70 k-points): 16 s (bands at 79 k-points) and 20 s (bands at 134 k-points) on 16 vCPUs (AMD EPYC).", "Our DFT code, r²SCAN single point with band energies, 3 runs (14 atoms, 70 k-points): from 20 s (bands at 5 k-points) to 22 s (bands at 10 k-points) on 4 vCPUs (AMD EPYC), summing to 63 s.", "Our DFT code, HSE06 single point with band energies (14 atoms, 48 k-points, bands at 6 k-points): 5.1 min on 16 vCPUs (AMD EPYC).", "Our DFT code, HSE06 single point (14 atoms, 48 k-points): 3.6 min on 16 vCPUs (AMD EPYC).", "Our DFT code, r²SCAN single point with band energies (14 atoms, 70 k-points, bands at 4 k-points): 19 s on 4 vCPUs (AMD EPYC).", "Our DFT code, r²SCAN DFPT Γ-point phonons, permittivity and Born charges with their ground state (14 atoms, 70 k-points, 270-point k-mesh for the density and further k-points of its own for the field's response): 5.3 min on 16 vCPUs (AMD EPYC).", "Our DFT code, r²SCAN DFPT Γ-point phonons with their ground state (14 atoms, 240 k-points): 2.6 min on 16 vCPUs (AMD EPYC).", "pydefect, finite-size charge corrections, 9 runs: 2 to 3 s each on 4 vCPUs, summing to 25 s.", "Its runs, timed or not, include those on the perfect crystal, and the semilocal search for the defect's structures."]}}